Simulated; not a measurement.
{"formula": "Zn5Te4S", "space_group": "Imm2", "property": "point defect", "of": {"defect": "interstitial H"}, "method": {"name": "HSE06 supercell at one k-point, with the atoms held where r²SCAN+rVV10 left them after a search in PBEsol, and corrected for its size", "program": "VASP 6.6.1, with our DFT code for the band gap and the permittivities, and pydefect 0.10.1 for the correction", "known_error": "Hydrogen's levels were 0.09 eV from measured ones on average in eight semiconductors."}, "notes": ["Charges from +1 to −1 were calculated, in a supercell of 50 atoms whose images lie 10.3 Å apart. There, at one mean-value k-point, away from Γ, VASP relaxed eleven defect structures with PBEsol, and then, with r²SCAN+rVV10, the best at each charge that the defect held. A relaxation stops, often at its first step in the second functional, once it is predicted to gain under 4 meV more in the first or 8 meV in the second, and that gain is counted. One that runs out of steps may have up to 50 meV left. The size correction (after Kumagai and Oba) uses a static permittivity of 10.1 to 10.5 by axis.", "Only its likeliest places were calculated, so a lower one may have been missed. Only the nearest neighbours are listed, so longer bonds may be left out.", "The remaining notes are on the crystal's structure and ground state.", "The gap in r²SCAN+rVV10 is typically 20 to 30% too narrow, by our tests.", "With spin–orbit coupling a gap in r²SCAN+rVV10 is usually too narrow, so it needn't be nearer the real one than the gap without."], "structure": {"cell": {"a": 4.204, "b": 21.059, "c": 5.909}, "sites": [["Zn", "2a", 0, 0, 0], ["Zn", "4d", 0, 0.2007, 0.0522], ["Zn", "4d", 0, 0.4113, 0.0535], ["Te", "4d", 0, 0.0953, 0.2894], ["Te", "4d", 0, 0.3048, 0.2916], ["S", "2b", 0, 0.5, 0.2928]], "relaxed_in": "r²SCAN+rVV10", "starting_structure": "a calculated one, made by putting other elements into a structure from the Materials Project or the Crystallography Open Database and relaxing it with the learned potential PET-OMat"}, "values": {"host_band_gap_eV": 1.97, "stable_charges": [1, -1], "transition_levels": [{"charges": "+1/-1", "above_valence_band_eV": 1.11, "below_conduction_band_eV": 0.86}]}, "ground_state": {"method": "r²SCAN+rVV10", "program": "our DFT code", "energy_above_hull_meV_per_atom": 30, "magnetic_order": "none"}, "notes_on_the_results": {"notes": ["VASP then ran HSE06 on three of the defect's structures and on the perfect cell, with the atoms held. Those are the states that were stable in r²SCAN or might become so, and the hybrid hasn't tested any other charge. The valence-band top is the perfect cell's highest level, moved by r²SCAN's step from its k-point to the true top, and the gap of 2.0 eV is HSE06's by our DFT code. These values leave out spin–orbit coupling, which narrows the ground state's gap by 0.16 eV.", "As the Fermi level rises through the gap, the defect's charge goes from +1 to −1. (+1/−1) lies 1.11 eV above the valence-band top and 0.86 eV below the conduction-band bottom. It takes more than one electron at once (negative U), and there the charge 0 lies 0.57 eV higher.", "Counting from the valence-band top, the study from r²SCAN+rVV10's energies, in the same gap, has (+1/−1) at 0.95 eV.", "At a charge of +1, it has 1 S at 1.36 Å, and one Zn atom has moved 0.9 Å away from it. At a charge of −1, it has 2 Zn at 1.63 to 1.81 Å."]}, "run_times": {"this_property": ["Our DFT code, r²SCAN single point, 2 runs (10 atoms): 11 s (40 k-points) and 23 s (200 k-points) on 4 vCPUs (AMD EPYC).", "Our DFT code, r²SCAN single point with band energies, 3 runs (10 atoms): from 10 s (40 k-points, bands at 8 k-points) to 23 s (40 k-points, bands at 60 k-points) on 4 vCPUs, summing to 46 s.", "Our DFT code, HSE06 single point with band energies (10 atoms, 48 k-points, bands at 1 k-point): 91 s on 16 vCPUs (AMD EPYC).", "Our DFT code, r²SCAN DFPT Γ-point phonons, permittivity and Born charges with their ground state (10 atoms, 64 k-points, 432-point k-mesh for the density and further k-points of its own for the field's response): 7.2 min on 4 vCPUs (Intel Xeon Platinum 8488C).", "pydefect, finite-size charge corrections, 18 runs: 2 to 3 s each on 4 vCPUs (AMD EPYC), summing to 38 s.", "Its runs, timed or not, include those on the perfect crystal, and the semilocal search for the defect's structures."]}}